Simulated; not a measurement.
{"property": "adsorption energy", "adsorbate": "APTES", "adsorbate_name": "(3-aminopropyl)triethoxysilane", "adsorbate_formula": "C9H23NO3Si", "surface": "α-cristobalite SiO₂(101) with 4.9 single silanols per nm²", "series": ["Adsorption of APTES on hydroxylated crystalline oxides, changing the oxide", "Adsorption of APTES on the metals, nitrides and oxides that meet in selective deposition, changing the surface"], "definition": "The energy of the slab with one adsorbate, less those of the relaxed clean slab and the free adsorbate, so that a negative one means binding. It has no zero-point, thermal or spin–orbit term.", "method": "Plane-wave PAW DFT, with a dipole correction and Gaussian smearing of 0.01 eV, extrapolated to none. r²SCAN+rVV10 relaxed the slabs at a cutoff of 570 eV with the Γ point. rev-vdW-DF2, RPBE-D3, HSE06-D3 and ωB97M-V are self-consistent single points on those structures, at 510 eV (570 for ωB97M-V). D3 is the dftd3 library's, with zero damping for RPBE and Becke–Johnson damping for HSE06. The free adsorbate is in a box, at Γ, relaxed from a conformer that the learned potential OrbMol chose. The DFT code's cutoffs are the middle of a smooth edge, and its single points have its search for lower electronic states. The slab's runs have no spin, and that with the adsorbate was tested for a magnetic state.", "slab": "The slab was cut from the bulk crystal, with two sheets of tetrahedra. Its lowest layers are held at the bulk's places, and their cut bonds are capped with H. Its top was annealed with the learned potential PET-MAD-S 1.6, and r²SCAN+rVV10 then chose among several forms. Its cell has 64 O, 32 Si and 16 H, and one adsorbate on one side, which is 0.61 per nm².", "search": "The learned potential PET-MAD with D3 and another learned potential proposed poses from 240 starts and 48 further moves. DFT took a few steps in 10 trials, and went on to relax 4. The search was for the whole molecule, and didn't look for its reactions, whose products may lie much lower. Starts were put in contact, so a barrier may lie between the gas and a structure here.", "known_errors": "Against 14 measured energies of small molecules on hydroxylated silica, r²SCAN+rVV10 failed our check. It missed them by 0.51 eV on average (95% of their mean), mostly binding too strongly, and changes between like cases by 0.30 eV (326%). The other methods' errors in the energies were 83% in rev-vdW-DF2, 78% in RPBE-D3, 101% in HSE06-D3 and 93% in ωB97M-V. All but one of those cases set a powder against the best site of a small patch of glass, which has deep hollows and strained Si. They leave out additions across a Si–O bond, by a rule made after the first results. On quartz, the one crystal, r²SCAN+rVV10's error was 5%. None of those adsorbates had Si. In 76 adsorptions of molecules on silicon and, less often, its oxide and nitride, mostly weak ones, the mean differences from our values corrected to CCSD(T) were 8% (0.05 eV) for r²SCAN+rVV10, 10% for rev-vdW-DF2, 12% for ωB97M-V, 15% for RPBE-D3 and 17% for HSE06-D3. In 70 random cases, two searches that were at least as thorough as this one differed by over 0.05 eV in five (by up to 1.2 eV, or about 50%), and in a sixth only one of them found a minimum with the molecule whole. So a lower structure is missed in a few per cent or more. In 25 cases, 1.3 to 2 times the area moved the energy by 0.02 eV on average (1%), and 0.19 at most. In 27 cases on nine crystalline faces, a slab half as thick again moved it by 0.01 eV on average (1%) and 0.08 at most, but on rutile TiO₂(110) the thickness moved it by up to 0.3 eV (12%).", "adsorption_energy_eV": {"r²SCAN+rVV10": -1.61, "rev-vdW-DF2": -1.52, "RPBE-D3": -1.5, "HSE06-D3": -1.65, "ωB97M-V": -1.54}, "agreement": "The 5 functionals agree on the sign. They span 0.15 eV, or 9% of r²SCAN+rVV10's value.", "log10_of_the_desorption_rate_per_s": {"about": "Only an estimate, which takes the binding energy for the barrier. Its prefactor of 1e16 per second is assumed, and could be off by two or three powers of ten. Each 0.1 eV of error in the energy is about another, and r²SCAN+rVV10 mostly binds too strongly, so the true rate is probably higher, and may lie outside the range. A reaction may come first.", "150 °C": {"r²SCAN+rVV10": -3, "range_over_the_functionals": [-4, -2]}, "300 °C": {"r²SCAN+rVV10": 2, "range_over_the_functionals": [1, 3]}}, "in_r²SCAN+rVV10": {"geometry": {"about": "A bond here is a distance within 0.4 Å of the sum of two covalent radii, or 0.3 Å with H.", "binding": "No atom of it is within bonding distance of the surface. It donates 1 hydrogen bond and accepts 2 hydrogen bonds.", "hydrogen_bonds_ang": [{"surface O–H···N": 1.54}, {"surface O–H···O": 1.67}, {"adsorbate N–H···O": 2.29}], "height_of_its_lowest_N_over_the_outermost_O_ang": 1.3, "its_most_changed_bonds_free_and_adsorbed_ang": {"Si–O": [[1.633, 1.649], [1.641, 1.626], [1.631, 1.628]], "C–O": [[1.428, 1.441], [1.424, 1.435], [1.427, 1.427]]}, "largest_move_in_the_slab_but_for_H_ang": {"O": 0.35}, "shortest_distance_to_its_periodic_images_ang": 5.14}, "parts_of_the_energy_eV": {"straining_the_slab": 0.39, "straining_the_adsorbate": 0.12, "between_its_periodic_images_without_the_slab": -0.01, "joining_the_two_in_those_shapes": -2.11}, "rVV10's_term_within_the_whole_eV": -0.52, "bader_charges_e": {"net_on_the_adsorbate's_atoms": 0.15, "at_its_closest_bonds_before_and_after": {"adsorbate N (which had bonds to 1 C and 2 H)": [-1.04, -1.08], "surface H (which had bonds to 1 O)": [0.62, 0.63], "adsorbate O (which had bonds to 1 C and 1 Si)": [-1.41, -1.41], "adsorbate H (which had bonds to 1 N)": [0.34, 0.42]}}, "dipole_of_the_free_adsorbate_debye": 0.58, "shift_of_the_vacuum_level_on_adsorption_eV": -0.63, "other_relaxed_structures": [{"binding": "No atom of it is within bonding distance of the surface. It accepts 2 hydrogen bonds.", "energy_from_the_same_zero_eV": -1.56}], "structure": {"about": "In Å, from the slab's nearest atom, with z along the outward normal.", "cell_ang": [[12.857, 0.0, 0.0], [-2.052, 12.692, 0.0], [0.0, 0.0, 32.0]], "adsorbate": ["N 0.80 -0.95 0.93", "C 0.81 -0.74 2.39", "C 1.86 0.27 2.80", "C 1.62 1.71 2.30", "Si 3.11 2.77 2.58", "O 3.72 2.67 4.09", "C 3.49 3.61 5.14", "C 2.06 3.58 5.63", "O 4.23 2.10 1.57", "C 5.61 2.52 1.46", "C 6.44 1.36 0.98", "O 2.89 4.36 2.31", "C 2.35 4.93 1.11", "C 2.24 6.42 1.29", "H 1.75 -0.94 0.56", "H 0.42 -1.86 0.70", "H -0.19 -0.41 2.70", "H 1.01 -1.69 2.91", "H 1.93 0.28 3.89", "H 2.83 -0.09 2.45", "H 0.75 2.14 2.80", "H 1.39 1.70 1.23", "H 4.18 3.34 5.95", "H 3.75 4.61 4.79", "H 1.78 2.57 5.95", "H 1.37 3.89 4.84", "H 1.93 4.25 6.48", "H 5.95 2.87 2.44", "H 5.65 3.35 0.75", "H 6.09 1.01 0.01", "H 6.39 0.53 1.69", "H 7.48 1.67 0.88", "H 3.00 4.68 0.26", "H 1.36 4.49 0.90", "H 1.59 6.65 2.13", "H 1.82 6.89 0.39", "H 3.22 6.85 1.47"], "nearest_atoms_of_the_slab": ["H 0.00 0.00 0.00", "H 3.61 1.10 0.40", "O 3.17 0.61 -0.34", "O -0.52 0.53 -0.75", "O -0.83 3.64 -0.41", "O 3.22 -2.88 -0.60", "O 0.73 5.45 -1.70", "O 4.45 2.44 -1.72", "H -0.63 2.69 -0.40", "O 8.80 3.57 -0.69", "O 1.85 7.84 -2.26", "O 5.04 6.77 -0.71", "O 3.25 5.69 -2.38", "O 0.18 -1.65 -2.16", "O 5.62 -0.94 -2.13", "O 6.99 2.54 -2.37", "H 4.09 -2.60 -0.31", "Si 1.77 6.27 -2.64", "H 9.71 3.53 -0.38", "O 8.20 -0.83 -1.68", "Si -0.53 4.43 -1.80", "H 5.96 6.75 -0.39", "H 4.82 9.22 -0.26", "Si 4.80 6.09 -2.17", "O 5.66 4.74 -2.31", "Si 3.24 1.36 -1.77", "O 1.86 2.15 -2.11", "Si 5.53 3.17 -2.66"]}}, "orbital_levels_from_the_vacuum_eV": {"about": "A thin slab's edges differ from a thick crystal's, and may be those of either face. An empty level within 1.2 eV of the vacuum is left out.", "r²SCAN+rVV10": {"clean_slab_over_the_whole_zone": {"highest_filled": -8.31, "lowest_empty": -1.59}, "free_adsorbate": {"highest_filled": -5.63}, "with_the_adsorbate_on_the_mesh": {"highest_filled": -6.46, "shares_of_those_on_the_adsorbate": [0.74]}}, "HSE06": {"clean_slab_over_the_whole_zone": {"highest_filled": -9.17, "lowest_empty": -1.4}, "free_adsorbate": {"highest_filled": -6.43}, "with_the_adsorbate_on_the_mesh": {"highest_filled": -7.22, "shares_of_those_on_the_adsorbate": [0.75]}}}, "runs_below": "They are those on the slab with its adsorbate, and any that ran out of memory. The references' had like inputs, and are left out with their warnings. The first steps were stopped after six on purpose, which the DFT code can call a failure.", "run_times": ["relaxations with a learned potential, and not DFT (149 atoms): 63 s on one shared H100.", "search for poses with the learned potential PET-MAD-S 1.6.0 and D3 (149 atoms): 2,253 s on 16 vCPUs (AMD EPYC).", "r²SCAN+rVV10 first steps from several poses in the DFT code, 3 runs (149 atoms): 220 to 551 s each on 8 vCPUs (AMD EPYC).", "r²SCAN+rVV10 relaxation, 4 runs (149 atoms): 301 to 548 s each on 8 vCPUs (AMD EPYC).", "run in the DFT code that needed more memory, 3 runs: 105 to 134 s each on 8 vCPUs (AMD EPYC).", "r²SCAN+rVV10 single point, 3 runs (149 atoms): 71 to 166 s each on 16 vCPUs (AMD EPYC).", "rev-vdW-DF2 and RPBE single points (149 atoms): 64 s on 8 vCPUs (AMD EPYC).", "HSE06 single point (149 atoms): 14 s on one H200.", "ωB97M-V single point (149 atoms): 27 s on one H200."]}